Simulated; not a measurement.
{"formula": "RaPd2S4", "space_group": "P2_1/m", "property": "relaxed structure and formation energy", "method": {"name": "r²SCAN", "program": "dft", "known_error": "On compounds other than oxides and halides in our tests, it missed measured formation enthalpies by 0.06 eV per atom and volumes by 1.6% on average."}, "notes": ["A learned potential took the relaxation's first steps, and DFT finished it. No distortion of lower symmetry was looked for, except any that an order of spins or orbitals brings, so the crystal may be unstable against one.", "The values with spin–orbit coupling rest on a further run, with no atom moved. All the others leave it out.", "The hull is built from a list of measured and predicted phases of these elements, in the same method. Most of those were relaxed by a learned potential and then loosely by DFT, which in a few left the potential's cell as it was.", "In our tests the cohesive energies of 22 transition metals missed by 0.4 eV per atom on average, and a compound carries its elements' errors in proportion.", "A label such as Pd1 counts that element's sites, in the structure's order.", "Our list of phases has no other structure of this formula, so none was compared.", "Nearly all the compounds of Ra from which the hull is built are copies of like elements' compounds, so a missing competing phase is likelier than usual.", "Radium has no stable isotope, so this crystal is radioactive.", "The gap in r²SCAN is typically 20 to 30% too narrow, by our tests."], "structure": {"cell": {"a": 6.855, "b": 6.868, "c": 7.383, "beta": 110.81}, "sites": [["Ra", "2e", 0.2784, 0.25, 0.4906], ["Pd", "2a", 0, 0, 0], ["Pd", "2e", 0.5149, 0.25, 0.0106], ["S", "2e", 0.0211, 0.25, 0.7905], ["S", "2e", 0.7907, 0.25, 0.5146], ["S", "4f", 0.3655, 0.4966, 0.1362]], "relaxed_in": "r²SCAN", "before_relaxation": {"source": "a guess, made by putting other elements into another crystal's structure, with its cell estimated from like compounds, by learned potentials and a fit to DFT's volumes", "space_group": "P2_1/m", "cell": {"a": 6.873, "b": 6.91, "c": 7.387, "beta": 111.37}, "sites": [["Ra", "2e", 0.2696, 0.25, 0.4795], ["Pd", "2a", 0, 0, 0], ["Pd", "2e", 0.5163, 0.25, 0.0164], ["S", "2e", 0.0212, 0.25, 0.7921], ["S", "2e", 0.7898, 0.25, 0.5145], ["S", "4f", 0.3662, 0.5012, 0.1342]]}}, "values": {"formation_energy_eV_per_atom": -0.983, "energy_above_hull_meV_per_atom": 0, "cohesive_energy_eV_per_atom": 4.05, "band_gap_eV": 1.11, "gap_is_direct": false, "least_direct_gap_eV": 1.31, "density_g_per_cm3": 5.8, "volume_Å3_per_atom": 23.21, "magnetic_order": "none", "formation_energy_with_spin_orbit_eV_per_atom": -0.982, "band_gap_with_spin_orbit_eV": 1.11, "least_direct_gap_with_spin_orbit_eV": 1.3, "dimensions_of_bonding": 3, "is_polar": false, "nearest_neighbours_Å": {"S–S": 2.09, "Pd–S": 2.33, "Ra–S": 3.28}, "neighbours": {"Ra": "9 S at 3.28 to 3.46 Å [2 more S at 4.16 Å]", "Pd1": "4 S at 2.35 Å [PdS₄ square]", "Pd2": "5 S (2 at 2.33, 2 at 2.35 and 1 at 3.19 Å) [PdS₄ square, angles 85 to 96°; 1 more S at 3.52 Å]", "S1": "1 S at 2.09 Å, 3 Pd (2 at 2.35 and 1 at 3.19 Å) and 1 Ra at 3.28 Å", "S2": "1 S at 2.09 Å and 4 Ra (1 at 3.41, 1 at 3.45 and 2 at 3.46 Å)", "S3": "3 Pd (1 at 2.33 and 2 at 2.35 Å) and 2 Ra at 3.34 and 3.43 Å"}, "shortest_distances_of_other_pairs_Å": {"Pd–Pd": 3.43, "Ra–Pd": 3.6}, "lowest_mixture_of_other_formulas": [{"formula": "PdS", "space_group": "P4_2/m", "share_of_atoms": 0.429, "formation_energy_eV_per_atom": -0.467, "structure_is_from": "the Materials Project"}, {"formula": "RaS3", "space_group": "P-42_1m", "share_of_atoms": 0.286, "formation_energy_eV_per_atom": -1.228, "structure_is_by_analogy": true}, {"formula": "RaPdS2", "space_group": "Cmcm", "share_of_atoms": 0.286, "formation_energy_eV_per_atom": -1.387, "structure_is_by_analogy": true}], "energy_above_that_mixture_meV_per_atom": -36}, "notes_on_the_results": {"notes": ["Through its 9 S, Ra shares faces with 2 Ra and 1 Pd, edges with 2 Ra and 1 Pd, and corners with 4 Ra and 10 Pd. Through its 4 S, Pd1 shares edges with 2 Pd, and corners with 6 Ra and 4 Pd (Pd–S–Pd 94 to 107°). Through its 5 S, Pd2 shares a face with 1 Ra, edges with 1 Ra and 4 Pd, and corners with 4 Ra and 2 Pd (Pd–S–Pd 107°).", "The formation energy is relative to bcc Ra, fcc Pd (ferromagnetic in r²SCAN, unlike the real metal; the moments lower that metal by about 10 meV per Pd atom) and orthorhombic S₈.", "The relaxed crystal is itself among the listed phases, one built by analogy with a form of BaPd₂S₄.", "No moments survive from a start with parallel spins.", "The band gap is indirect, from the zone-boundary point k = (0.5, 0, 0) to the zone-boundary point k = (0.5, 0, −0.5). The least direct gap lies at a point near k = (0.44, 0, −0.33). Here k is in the reciprocal axes of the conventional cell."]}, "run_times": {"relaxation_and_ground_state": ["The learned potential PET-MAD, first guess at the structure, which DFT may not use (14 atoms): 11 s on 4 vCPUs (AMD EPYC).", "r²SCAN single point, 3 runs (14 atoms): from 20 s (3×3×3 k-mesh) to 75 s (36 k-points, spin-polarised) on 4 vCPUs (Intel Xeon), summing to 2.6 min.", "r²SCAN relaxation (14 atoms, 36 k-points, 7 steps): 19 s on 16 vCPUs (AMD EPYC).", "r²SCAN single point with band energies (14 atoms, 36 k-points, bands at 77 k-points): 10 s on 16 vCPUs (AMD EPYC).", "r²SCAN single point with band energies, 2 runs (14 atoms, 36 k-points): 35 s (bands at 10 k-points) and 44 s (bands at 30 k-points) on 4 vCPUs (Intel Xeon).", "r²SCAN+SOC single point with band energies (14 atoms, 3×3×3 k-mesh, bands at 15 k-points): 82 s on 16 vCPUs (Intel Xeon).", "Together these used 46 vCPU-minutes."]}}